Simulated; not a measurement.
{"formula": "Ba5V3O12F", "space_group": "P6_3/m", "property": "point defect", "of": {"defect": "interstitial F"}, "method": {"name": "r²SCAN supercell at one k-point, searched from several starting structures in PBEsol, corrected for its size, and set against HSE06's band edges", "program": "VASP 6.6.1, with our DFT code for the band edges and the permittivity, and pydefect 0.10.1 for the correction"}, "notes": ["Charges from +3 to −1 were calculated, in a supercell of 84 atoms whose images lie 10.4 Å apart. There, at one mean-value k-point, away from Γ, VASP relaxed 15 defect structures with PBEsol, and then, with r²SCAN, the best at each charge that the defect held. A relaxation stops, often at its first step in the second functional, once it is predicted to gain under 4 meV more in the first or 8 meV in the second, and that gain is counted. One that runs out of steps may have up to 50 meV left. The size correction (after Kumagai and Oba) uses a static permittivity of 10.0 to 10.6 by axis.", "The remaining notes are on the crystal's structure and ground state.", "In our tests on thirteen oxides of pentavalent V, the gap in r²SCAN was from 13% narrower than the measured one to 30% wider, and more often wider."], "caution": "Some of these results are doubtful; see the notes after them.", "values": {"stable_charges": null, "transition_levels": null, "formation_energy_with_fermi_level_at_valence_band_top_eV": null, "formation_energy_with_fermi_level_in_mid_gap_eV": null}, "structure": {"cell": {"a": 10.448, "c": 7.871}, "sites": [["Ba", "4f", "1/3", "2/3", 0.0006], ["Ba", "6h", 0.0151, 0.2552, 0.25], ["V", "6h", 0.4015, 0.3677, 0.25], ["O", "6h", 0.1549, 0.6739, 0.25], ["O", "6h", 0.5339, 0.1249, 0.25], ["O", "12i", 0.0918, 0.3466, 0.5765], ["F", "2a", 0, 0, 0.25]], "relaxed_in": "r²SCAN", "starting_structure": "a calculated one from the Materials Cloud three-dimensional crystals database, as copied in the data set Massive Atomic Diversity"}, "ground_state": {"method": "r²SCAN", "program": "our DFT code", "energy_above_hull_meV_per_atom": 0, "magnetic_order": "none"}, "notes_on_the_results": {"notes": ["The band edges are HSE06's, by our DFT code, 5.7 eV apart. Aligned by the mean electrostatic potential, HSE06's valence-band top lies 0.71 eV below r²SCAN's, and its conduction-band bottom 0.56 eV above r²SCAN's, whose gap is 4.41 eV with the supercell's settings. Unless it is said below, a deep level stays put while those edges move, so its depth changes by that edge's shift.", "The defect's levels aren't settled, since at a charge of +3 and +1 a run didn't finish or didn't settle.", "The study goes on without counting those runs of the defect, so none of the numbers below is settled. That leaves no calculated state at a charge of +3, though one there may be stable. It may lie far lower, so any formation energy below may be far too high, and any charge beyond those that were calculated is a guess. As the Fermi level rises through the gap, the defect's charge goes from +1 to 0, then −1. (+1/0) isn't settled: it comes out 0.28 eV above the valence-band top and 5.41 eV below the conduction-band bottom, but would move towards the trapped hole's level by as much as that one is too deep. The crossing (+1/−1) doesn't depend on that, and lies 0.73 eV above the valence-band top. (0/−1) lies 1.19 eV above the valence-band top and 4.50 eV below the conduction-band bottom: its hole traps itself on a pair of F that were 2.93 Å apart. That comes from the closed shell's own orbital, counted from the band edge, which avoids the self-interaction that spreads such a carrier. This level moves with that edge, so HSE06's shift is no part of its depth. A missing state could only deepen the acceptor level.", "At a charge of −1, it has 4 Ba at 2.81 to 3.33 Å, 2 F at 2.93 to 3.05 Å and 4 O at 3.09 to 3.40 Å, and 2 F atoms have moved 0.9 to 1.1 Å away from it. At a charge of +1, it has 2 O at 2.43 to 2.89 Å and 3 Ba at 2.54 to 2.68 Å, and one O atom has moved 2.1 Å away from it. At a charge of 0 the defect has the trapped hole. It is shared by two F, which close from 2.93 to 1.99 Å and hold 51% and 48% of its orbital.", "Formation energy, not settled: −0.06 eV with the Fermi level in mid-gap (1.32 eV at the valence-band top and −2.90 eV at the conduction-band bottom), under the conditions of growth that favour the defect most, with a chemical potential, counted from the element at 0 K, of −3.13 eV for F, in equilibrium with O₂ gas at 1000 K and 1 bar, solid BaF₂ from the Materials Project and solid Ba₂V₂O₇ from the Materials Project. Under the conditions that favour it least, it costs 2.69 eV more. Where the energy is below zero, the defect would form until it had moved the Fermi level.", "At a charge of 0 the defect can capture an electron from the conduction-band bottom, which frees 4.50 eV. Its luminescence isn't settled, since its levels aren't, so these numbers are only for information. The atoms then move, by 7.4 amu^½ Å in mass-weighted distance, and give 2.32 eV to phonons, so the emission peaks at 2.18 eV. Of that relaxation, 0.36 eV is the correction for the cell's size, mostly for the ions' polarisation beyond it. The motion and its forces are only those within the cell. By the forces that set off that motion, the phonons' mean energy is 46 meV, and so the Huang–Rhys factor is 50. That makes the band 0.77 eV wide at half its height in the cold, and 0.91 eV at 300 K. The two states' parabolas cross 0.52 eV up, which is the classical barrier to capture without light. Any error in HSE06's gap passes into these energies.", "At a charge of +3 and +1 at least one starting structure didn't settle, or rearranged the whole cell, and is left out.", "Only its likeliest places were calculated, so a lower one may have been missed. At a charge of +1 it has pushed one O so far that it may have taken that atom's site, and left that atom as the interstitial. The two may then cost less apart. Only the nearest neighbours are listed, so longer bonds may be left out."], "on_the_method": {"known_error": "This sort of defect wasn't checked systematically, but donors' levels deeper than 0.1 eV were 0.4 eV from measured ones on average, and anion vacancies' 0.6 eV; formation energies were 0.5 eV off for Schottky and Frenkel pairs, nearly all in halides, and a like calculation of neutral oxygen vacancies was 0.8 eV off."}}, "run_times": {"this_property": ["Our DFT code, r²SCAN single point (42 atoms, 3×3×3 k-mesh): 34 s on 4 vCPUs (Intel Xeon).", "Our DFT code, HSE06 single point with band energies (42 atoms, 12 k-points, bands at 2 k-points): 5.6 min on 16 vCPUs (Intel Xeon).", "Our DFT code, r²SCAN single point with band energies (42 atoms, 36 k-points, bands at 4 k-points): 8 s on 16 vCPUs (AMD EPYC).", "Our DFT code, r²SCAN DFPT Γ-point phonons, permittivity and Born charges with their ground state (42 atoms, 3×3×3 k-mesh, further k-points of its own for the field's response): 3.0 min on 16 vCPUs (AMD EPYC).", "pydefect, finite-size charge corrections, 23 runs: 2 to 4 s each on 4 vCPUs, summing to 57 s.", "Its runs, timed or not, include those on the perfect crystal, and any on an element, but not those behind its hull of competing phases."]}}